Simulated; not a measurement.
{"formula": "Li4TaO4", "space_group": "I4/m", "property": "Bader charges", "method": {"name": "r²SCAN, with Bader's analysis of the density", "program": "our DFT code", "known_error": "In our tests on over 100 crystals, our DFT code's and VASP's mean charges of an element differed by 0.01 e in the median, and by about 0.3 e at most, in perchlorates, where our DFT code's match a calculation with all the electrons."}, "notes": ["A Bader charge is not an oxidation state: in a salt it's usually smaller, and in an alloy it also counts how the atoms share the space.", "Our own script averages the atoms' charges, and gives any maximum of the density on a bond between two like atoms of a non-metal or metalloid to those atoms.", "Electrons between the atoms, as in an electride, count as an atom's unless the density has a maximum there.", "The values leave out spin–orbit coupling."], "structure": {"cell": {"a": 7.655, "c": 3.242}, "sites": [["Li", "8h", 0.157, 0.3344, 0], ["Ta", "2a", 0, 0, 0], ["O", "8h", 0.0793, 0.7594, 0]], "relaxed_in": "r²SCAN", "starting_structure": "a calculated one from the Alexandria database"}, "values": {"mean_charges_e": {"Li": 0.89, "Ta": 2.3, "O": -1.47}, "mean_basin_volumes_Å3": {"Li": 3.0, "Ta": 14.2, "O": 17.2}}, "ground_state": {"method": "r²SCAN", "program": "our DFT code", "energy_above_hull_meV_per_atom": 105, "magnetic_order": "none"}, "run_times": {"this_property": ["Our DFT code, r²SCAN single point with Bader charges (9 atoms, 1,029 k-points): 14 s on 4 vCPUs (AMD EPYC)."]}}